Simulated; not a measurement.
{"formula": "La6CoZnIn2", "space_group": "R-3", "property": "magnetic ground state among collinear orders", "method": {"name": "r²SCAN", "program": "dft", "known_error": "On metals of V to Ni other than oxides and halides in our tests, it told rightly whether a magnet has a net moment or is an antiferromagnet in 82 of 96, made strong magnets' net moments 14% too large on average, and gave moments to 13 of 22 that have no magnetic order. Its competing phases and elements may have used any of our builds. Put on one zero, their energies agreed within 0.13 meV per atom in nine of ten, but about one magnetic run in fifty ended in another state."}, "notes": ["The moments are spins alone, and a site's is that within a sphere whose radius is about 0.4 of its atom's shortest bond.", "r²SCAN puts the magnetic metals Cr, Fe and Co too low in energy beside many of their compounds, so one that has been made can seem unstable, most of all where that element is among its competing phases.", "Plain r²SCAN's moments in the antiferromagnetic metals that we tested were about right where the measured ones are large, but 1 to 2 μB too high where those are about 2 μB or less. Plain r²SCAN also gives moments, small or large, to many metals that have no magnetic order."], "caution": "Some of these results are doubtful; see the notes after them.", "values": {"magnetic_order": "antiferromagnetic", "kind_of_order_is_decided_in_this_method": true, "net_moment_μB_per_formula_unit": 0.0, "site_moments_μB": {"La": [0.06, -0.06], "Co": [1.6, -1.6]}, "list_of_orders": [{"order": "the ground state's order (spins opposed in all of the Co–Co pairs at 6.64 Å)", "energy_meV_per_magnetic_atom": -16.4}, {"order": "spins opposed in 2/3 of the Co–Co pairs at 6.64 Å", "energy_meV_per_magnetic_atom": -15.2}, {"order": "spins opposed in 1/3 of the Co–Co pairs at 6.64 Å", "energy_meV_per_magnetic_atom": -8.2}, {"order": "parallel spins", "energy_meV_per_magnetic_atom": 0}]}, "structure": {"cell": {"a": 9.119, "c": 12.135}, "sites": [["La", "18f", 0.0015, 0.3638, 0.7367], ["Co", "3a", 0, 0, 0], ["Zn", "3b", 0, 0, 0.5], ["In", "6c", 0, 0, 0.2244]], "relaxed_in": "r²SCAN", "starting_structure": "a calculated one from the Alexandria database"}, "ground_state": {"method": "r²SCAN", "program": "dft", "energy_above_hull_meV_per_atom": 88}, "notes_on_the_results": {"notes": ["By their coarse meshes of k-points, the list's energies can be several meV off.", "Spins are opposed in all of the Co–Co pairs at 6.64 Å and in none at 9.12 Å. The spins form alternating (001) layers, 4.0 Å apart. With its spins parallel, the net moment is 1.42 μB per formula unit, which counts the spin outside the spheres too.", "This is the lowest state found from five collinear starts. The list's distances and energies, per Co, are from rougher runs with fewer k-points, on the structure relaxed from parallel spins. With the full k-points, and relaxed only where that promised a gain, this state lies 21 meV per Co below parallel spins. Relaxing this order promised next to no gain, so its structure is the one to which the parallel start relaxed. The list leaves out the state without moments, which lies at +304."]}}